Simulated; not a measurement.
{"guest": "Br", "face": "Pd(100)", "about": "Br in place of Pd, from the face inwards. That bears on whether it gathers at the face of a growing film of Pd, or is buried in it.", "method": "Plane-wave PAW DFT in VASP 6.6.1, with its usual datasets at 450 eV. rev-vdW-DF2 made the structures, from the proposals of the learned potential PET-MAD. RPBE, BEEF-vdW and r²SCAN+rVV10 are single points on those, with all lengths scaled to each one's own lattice. The face is an ideal one, in a small cell with no other defect, and energies are electronic unless they say otherwise. The slab is Pd48, 9.7 Å thick with its lowest 16 atoms held, in a cell of 0.61 nm² by 23.3 Å. Its k-mesh is 3×3 for structures and 5×5 for energies, which are extrapolated from a Gaussian smearing of 0.2 eV, and have a dipole correction. The slab's runs have no spin, and each state was tested for a magnet from one start in rev-vdW-DF2. Against rev-vdW-DF2's, lengths are +1.8% in RPBE, +1.8% in BEEF-vdW, -0.3% in r²SCAN+rVV10. The guest is counted from HBr less ½ H2, in the gas, and the atom that it replaces from solid Pd.", "search": "One Pd atom was replaced in each of 3 of its planes. At each site, PET-MAD relaxed 32 starts up to 1.5 Å off the site, and DFT the lowest one or two that stayed within 2.4 Å of it and left the other atoms on theirs. Any structure in which whole planes of the film had slid was set aside, even if lower, since these values are for the unfaulted film. The guest may be lower between the atoms, on top of the face, or where a neighbour has filled the site, none of which is sought here, and nor is any barrier.", "known_errors": ["Our check against measurements, mostly quoted ones, had only lone atoms in pure metals, with no halogen and only two on a lattice site. It added the interstitials' zero-point energies. For the deepest H's energy against the enthalpy of solution in the bulk, in 14 cases (H), rev-vdW-DF2 was off by a mean 0.11 eV (24% of their mean size), and by 21% in the changes between them, which met our mark. The first figure is 42% in RPBE, 52% in BEEF-vdW and 23% in r²SCAN+rVV10. For the face's state against the deepest, beside the enthalpy of segregation, in 15 cases (C, S, Si and H), rev-vdW-DF2 was off by a mean 0.29 eV (23% of their mean size), and by 56% in the changes between them, which missed our mark. The first figure is 25% in RPBE, 25% in BEEF-vdW and 30% in r²SCAN+rVV10. Those on a lattice site were off by 0.70 eV (50%) and 0.75 eV (79%), against measurements that we had marked beforehand as weak.", "In random samples, the differences between a case's states and tops moved by a mean 0.01 eV (1% of their mean size) and at most 0.10 eV, in 174 cases, with two more k-points each way in rev-vdW-DF2. Lone atoms' formation energies then moved by a mean 0.01 eV (1% of their mean size) and at most 0.14 eV, in 171 cases. The Bader charges' grid wasn't tested.", "Our DFT code, a second code with its own datasets, differed on the energies between states and tops by a mean 0.02 eV (1% of their mean size) and at most 0.14 eV, in 122 cases, and in r²SCAN+rVV10 by a mean 0.02 eV (1% of their mean size) and at most 0.15 eV, in 122 cases. It didn't repeat the formation energies.", "On lattice sites, a larger slab moved those differences in rev-vdW-DF2 by a mean 0.11 eV (13% of their mean size) and at most 0.53 eV, in 18 cases, and the formation energies by a mean 0.09 eV (5% of their mean size) and at most 0.59 eV, in 20 cases.", "Between the atoms, a larger slab moved those differences in rev-vdW-DF2 by a mean 0.08 eV (4% of their mean size) and at most 0.37 eV, in 9 cases, and the formation energies by a mean 0.05 eV (4% of their mean size) and at most 0.20 eV, in 9 cases.", "With three times the starts, on the same potential, 1 of 119 states and 1 of 15 tops were new or over 0.05 eV lower."], "sites": [{"site_under_the_outermost_atoms_Å": 0.0, "outcome": "No minimum was found with the guest on that site. DFT's starts ended 2 with the guest over 2.4 Å from the site."}, {"site_under_the_outermost_atoms_Å": 1.9, "the_guest_lies": "beside or over the vacancy, rather than in it", "formation_energy_eV": {"rev-vdW-DF2": 1.07, "RPBE": 1.47, "BEEF-vdW": 1.16, "r²SCAN+rVV10": 1.08, "range": "0.40 eV, 33% of their mean size", "signs": "agree"}, "energy_over_that_at_3.9_Å_eV": {"rev-vdW-DF2": -0.25, "RPBE": -0.42, "BEEF-vdW": -0.23, "r²SCAN+rVV10": -0.43, "range": "0.20 eV, 60% of their mean size", "signs": "agree"}, "in_rev-vdW-DF2": {"move_off_the_site_Å": 1.23, "height_over_the_clean_face's_outermost_atoms_Å": -0.7, "nearest_neighbours_Å": {"Pd": [2.46, 2.46, 2.46, 2.46, 2.99, 3.0]}, "bader_charge_e": -0.06, "largest_move_of_a_film_atom_Å": 0.39, "it_and_its_neighbours_Å": "Br 0.00 0.00 -0.70; Pd -2.29 -0.01 0.20; Pd 0.01 2.29 0.19; Pd 0.01 -2.29 0.19; Pd 2.29 -0.01 0.19; Pd -1.93 1.93 -1.93; Pd -1.93 -1.94 -1.93"}}, {"site_under_the_outermost_atoms_Å": 3.9, "the_guest_lies": "in the site", "formation_energy_eV": {"rev-vdW-DF2": 1.32, "RPBE": 1.89, "BEEF-vdW": 1.39, "r²SCAN+rVV10": 1.51, "range": "0.57 eV, 37% of their mean size", "signs": "agree"}, "in_rev-vdW-DF2": {"move_off_the_site_Å": 0.15, "height_over_the_clean_face's_outermost_atoms_Å": -3.74, "nearest_neighbours_Å": {"Pd": [2.74, 2.75, 2.75, 2.76, 2.79, 2.79, 2.82, 2.82, 2.87, 2.88, 2.88, 2.9]}, "bader_charge_e": -0.07, "largest_move_of_a_film_atom_Å": 0.1, "it_and_its_neighbours_Å": "Br 0.00 0.00 -3.74; Pd 0.00 1.97 -1.84; Pd 1.99 -0.02 -1.84; Pd -1.99 -0.02 -1.84; Pd 0.00 -2.01 -1.84; Pd 1.98 1.96 -3.85; Pd -1.98 1.96 -3.85; Pd 1.98 -2.00 -3.85; Pd -1.98 -2.00 -3.85; Pd 0.00 1.95 -5.84; Pd 1.97 -0.02 -5.84; Pd -1.97 -0.02 -5.84; Pd 0.00 -1.99 -5.84"}}], "doubts": ["Some of these results are doubtful; see the notes after them."], "notes_on_the_results": {"doubts": ["The state at 1.9 Å isn't the lowest that was found. A structure with the guest over 2.4 Å from the site lies 1.80 eV lower, in rev-vdW-DF2 on the structures' mesh, and such structures weren't sought for themselves."]}, "run_times": ["rev-vdW-DF2 single points on a crystal at several volumes in VASP (1 atoms): 374 s on 16 vCPUs (AMD EPYC).", "RPBE single points on a crystal at several volumes in VASP (1 atoms): 25 s on 16 vCPUs (AMD EPYC).", "BEEF-vdW single points on a crystal at several volumes in VASP (1 atoms): 225 s on 16 vCPUs (Intel Xeon).", "r²SCAN+rVV10 single points on a crystal at several volumes in VASP (1 atoms): 84 s on 16 vCPUs (AMD EPYC).", "a search with the learned potential PET-MAD, 4 runs (48 atoms): 49 to 89 s each on 16 vCPUs (AMD EPYC).", "rev-vdW-DF2 relaxation of a slab in VASP, with the learned potential PET-MAD choosing the steps, 8 runs (48 atoms): 363 to 2,082 s each on 16 vCPUs (AMD EPYC, Intel Xeon).", "rev-vdW-DF2 single point on a slab in VASP, with Bader's charges by critic2, 3 runs (48 atoms): 614 to 949 s each on 16 vCPUs (AMD EPYC, Intel Xeon).", "RPBE, BEEF-vdW and r²SCAN+rVV10 single points on a slab in VASP, 3 runs (48 atoms): 2,596 to 3,711 s each on 16 vCPUs (AMD EPYC, Intel Xeon).", "rev-vdW-DF2 test for spin in VASP, 3 runs (48 atoms): 1,107 to 1,724 s each on 16 vCPUs (AMD EPYC, Intel Xeon).", "rev-vdW-DF2 relaxation of a molecule, and its single points in four functionals, in VASP, 2 runs (2 atoms): 132 to 145 s each on 16 vCPUs (AMD EPYC)."]}